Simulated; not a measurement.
{"material": "amorphous Si₀.₉Al₀.₁O₁.₉₅ on InGaAs₂", "family": "amorphous insulators on silicon, germanium and other cubic channels", "design": {"channel": "InGaAs2", "host": "Si", "guest": "Al", "share": 0.1, "nitrogen": 0}, "what": "one periodic stack of amorphous Si₀.₉Al₀.₁O₁.₉₅ and InGaAs₂(001), with two interfaces", "formula": "Al6Ga24In24As40O119Si49", "method": "A stack is periodic, with two abrupt interfaces on InGaAs₂(001), and has no native oxide, interlayer, hydrogen or fixed charge. Both of the channel's faces end in Ga and In. The insulator has just enough extra anions to take the electrons of the faces' cut bonds. The channel is an unstrained, ordered cell of eight atoms, and not a random alloy. The insulator was melted and quenched between the faces by the learned potential PET-MAD, with every mass set to 25 u, under restraints that keep the channel whole, its back bonds free of anions, the anions apart and the film unpolarised. Then r²SCAN relaxed it for up to about eight steps at one k-point, with the channel's inner planes held, and lined up the two sides by the potentials at their atoms. The insulator's edges are medians over 6 cells of the glass alone, which PET-MAD quenched and r²SCAN relaxed. They are from PBE0 with 1/ε∞ of exact exchange, in one snapshot of PET-MAD's zero-point and 300 K vibrations. The channel's edges are HSE06's at r²SCAN's lattice, with the valence edge raised as spin–orbit coupling raises r²SCAN's. The code is our DFT code, but for the channel's lattice and spin–orbit shift and the glass's ε∞, which are VASP's.", "check_against_measurements": {"summary": "This method failed its check, against internal photoemission from one group on 12 channels and photoemission from seven groups on silicon. Between channels, a change in the insulator's conduction edge over the channel's valence edge was 0.68 eV off (root mean square), where 0.5 was allowed and predicting no change gives 0.70. A change of insulator was 0.69 eV off for electrons, against 0.64, and 0.87 for holes, against 0.92. Without silica, both were about twice as far off as predicting no change. Against internal photoemission, the conduction edges of insulators other than silica lay 0.5 eV too low on silicon, on average, and 0.5 eV too high on germanium. Barriers for holes were 0.7 eV too high on average, and Al₂O₃'s and HfO₂'s on silicon 0.9 to 2.3 eV too high. Nine of the alloy channels weren't compared, SiGe among them. The channel's gap, which the barrier for electrons subtracts, is unchecked, as are the density, the permittivity and the bonds.", "properties": {}}, "caveats": ["The potential feels no long-range field, and it sets where the ions near the interface end up, and so the interface's dipole. Melting eight pairs again in r²SCAN moved their mean barriers by up to 0.7 eV, and the standard errors leave that out.", "A stack has a gap if r²SCAN gives it over 0.3 eV at its one k-point. The others are averaged in, and the mean is unsound if they are the majority.", "By our own rule, a cell is partly crystallised if its cations' strongest Bragg peak is over half a perfect crystal's. Glassy ones have 0.15 to 0.4 of it, and some lie between.", "The hybrid's gaps of these glasses can miss those of real films by about 2 eV either way. Silica's is 9.9 eV against a measured 8.9 (Afanas'ev and Stesmans, 2000)."], "this_stack": {"electron_barrier_ev": 5.499, "hole_barrier_ev": 3.296, "r2scan_gap_at_one_k_point_ev": 1.159}, "mean_of_all_stacks": {"electron_barrier_ev": 4.915, "hole_barrier_ev": 3.881, "percent_with_a_gap": 90.0}, "partly_crystallised": false, "strongest_bragg_peak_of_the_cations": 0.193, "mean_atom_of_the_channel_faces": {"bonds_to_insulator_anions": 2.062, "bonds_to_insulator_cations": 0.0, "bonds_along_the_face": 0.0, "share_with_under_four_bonds": 0.125}, "largest_force_left_ev_angstrom": 0.106, "quench_ps": 13.8, "structure_from_learned_potential": {"lattice_angstrom": [[11.782, 0.0, 0.0], [0.0, 11.782, 0.0], [0.0, 0.0, 34.468]], "sites_fractional": [["Ga", 0.9766, 0.9793, 0.4263], ["In", 0.287, 0.3294, 0.445], ["Ga", 0.9772, 0.4973, 0.4212], ["In", 0.3007, 0.8131, 0.4284], ["Ga", 0.5103, 0.0249, 0.4128], ["In", 0.7706, 0.2594, 0.4247], ["Ga", 0.5298, 0.5299, 0.4178], ["In", 0.7257, 0.768, 0.4227], ["As", 0.1214, 0.3757, 0.3889], ["As", 0.3714, 0.156, 0.3885], ["As", 0.1175, 0.8734, 0.3859], ["As", 0.3851, 0.6423, 0.3848], ["As", 0.6189, 0.3725, 0.3843], ["As", 0.9009, 0.1309, 0.3831], ["As", 0.61, 0.8838, 0.3739], ["As", 0.8754, 0.64, 0.3835], ["Ga", 0.0136, 0.2562, 0.3414], ["In", 0.2511, 0.0092, 0.344], ["Ga", 0.0049, 0.7494, 0.3416], ["In", 0.2505, 0.5042, 0.3435], ["Ga", 0.4972, 0.2497, 0.3416], ["In", 0.76, 0.0102, 0.3403], ["Ga", 0.4982, 0.7483, 0.338], ["In", 0.7517, 0.504, 0.3415], ["As", 0.1151, 0.125, 0.2991], ["As", 0.385, 0.375, 0.2991], ["As", 0.1151, 0.625, 0.2991], ["As", 0.385, 0.875, 0.2991], ["As", 0.6151, 0.125, 0.2991], ["As", 0.885, 0.375, 0.2991], ["As", 0.6151, 0.625, 0.2991], ["As", 0.885, 0.875, 0.2991], ["Ga", 0.0, 0.0, 0.2564], ["In", 0.25, 0.25, 0.2564], ["Ga", 0.0, 0.5, 0.2564], ["In", 0.25, 0.75, 0.2564], ["Ga", 0.5, 0.0, 0.2564], ["In", 0.75, 0.25, 0.2564], ["Ga", 0.5, 0.5, 0.2564], ["In", 0.75, 0.75, 0.2564], ["As", 0.1151, 0.375, 0.2136], ["As", 0.385, 0.125, 0.2136], ["As", 0.1151, 0.875, 0.2136], ["As", 0.385, 0.625, 0.2136], ["As", 0.6151, 0.375, 0.2136], ["As", 0.885, 0.125, 0.2136], ["As", 0.6151, 0.875, 0.2136], ["As", 0.885, 0.625, 0.2136], ["Ga", 0.0, 0.25, 0.1709], ["In", 0.25, 0.0, 0.1709], ["Ga", 0.0, 0.75, 0.1709], ["In", 0.25, 0.5, 0.1709], ["Ga", 0.5, 0.25, 0.1709], ["In", 0.75, 0.0, 0.1709], ["Ga", 0.5, 0.75, 0.1709], ["In", 0.75, 0.5, 0.1709], ["As", 0.1151, 0.125, 0.1282], ["As", 0.385, 0.375, 0.1282], ["As", 0.1151, 0.625, 0.1282], ["As", 0.385, 0.875, 0.1282], ["As", 0.6151, 0.125, 0.1282], ["As", 0.885, 0.375, 0.1282], ["As", 0.6151, 0.625, 0.1282], ["As", 0.885, 0.875, 0.1282], ["Ga", 0.011, 0.9934, 0.0853], ["In", 0.2444, 0.2555, 0.0849], ["Ga", 0.996, 0.5005, 0.0869], ["In", 0.253, 0.7503, 0.0845], ["Ga", 0.5011, 0.0027, 0.0871], ["In", 0.7579, 0.2453, 0.0853], ["Ga", 0.4965, 0.5015, 0.0872], ["In", 0.75, 0.7486, 0.0847], ["As", 0.1052, 0.3803, 0.0434], ["As", 0.3805, 0.1214, 0.0437], ["As", 0.1412, 0.8907, 0.0394], ["As", 0.3793, 0.6158, 0.0416], ["As", 0.6304, 0.3926, 0.0476], ["As", 0.9033, 0.1246, 0.0413], ["As", 0.6132, 0.8818, 0.0444], ["As", 0.8879, 0.6221, 0.0428], ["Ga", 0.0243, 0.243, 0.9966], ["In", 0.269, 0.0303, 0.9843], ["Ga", 0.0209, 0.7473, 0.0089], ["In", 0.2197, 0.5174, 0.9987], ["Ga", 0.5155, 0.2533, 0.0181], ["In", 0.792, 0.9607, 0.0104], ["Ga", 0.5105, 0.7348, 0.0045], ["In", 0.7313, 0.532, 0.997], ["Si", 0.0332, 0.9478, 0.6704], ["Si", 0.7103, 0.2759, 0.6553], ["O", 0.2179, 0.4668, 0.4734], ["O", 0.8226, 0.9308, 0.4443], ["O", 0.5091, 0.0052, 0.7642], ["O", 0.0727, 0.3891, 0.8531], ["Si", 0.1629, 0.7562, 0.6405], ["O", 0.5973, 0.78, 0.4714], ["O", 0.6919, 0.6883, 0.7086], ["O", 0.5095, 0.6691, 0.5262], ["O", 0.5401, 0.2005, 0.7943], ["Si", 0.6325, 0.7943, 0.6861], ["Si", 0.1998, 0.7531, 0.52], ["O", 0.8943, 0.9486, 0.9093], ["O", 0.5041, 0.7703, 0.672], ["O", 0.26, 0.3857, 0.964], ["O", 0.9602, 0.0273, 0.531], ["O", 0.9494, 0.2466, 0.5166], ["Si", 0.7048, 0.4961, 0.5359], ["O", 0.9228, 0.8653, 0.9822], ["O", 0.7727, 0.1872, 0.9174], ["O", 0.0632, 0.8063, 0.9272], ["O", 0.2451, 0.5398, 0.8285], ["O", 0.9153, 0.9828, 0.759], ["Si", 0.7254, 0.0803, 0.5944], ["O", 0.4611, 0.8825, 0.5334], ["O", 0.0379, 0.0822, 0.6589], ["O", 0.7863, 0.5874, 0.8775], ["Si", 0.0953, 0.2626, 0.8668], ["O", 0.7175, 0.4797, 0.9433], ["O", 0.1751, 0.4755, 0.5829], ["Si", 0.0906, 0.5701, 0.6964], ["O", 0.5358, 0.7861, 0.7706], ["Si", 0.4831, 0.2373, 0.931], ["O", 0.007, 0.7828, 0.7691], ["O", 0.0713, 0.0031, 0.4666], ["Si", 0.1328, 0.6853, 0.9286], ["O", 0.8191, 0.5822, 0.6464], ["O", 0.6359, 0.9012, 0.715], ["O", 0.8685, 0.623, 0.7556], ["Si", 0.4635, 0.0607, 0.6051], ["O", 0.5867, 0.4261, 0.5296], ["O", 0.299, 0.7611, 0.6456], ["Si", 0.0973, 0.5818, 0.5772], ["O", 0.7112, 0.9145, 0.7865], ["O", 0.4292, 0.8247, 0.9731], ["Si", 0.7648, 0.7127, 0.8931], ["O", 0.4295, 0.9452, 0.6282], ["O", 0.4573, 0.3624, 0.9147], ["Si", 0.8479, 0.4777, 0.6747], ["O", 0.0736, 0.9237, 0.7142], ["Al", 0.2369, 0.3713, 0.6711], ["O", 0.6553, 0.0931, 0.429], ["O", 0.3389, 0.0857, 0.806], ["O", 0.9754, 0.4915, 0.6885], ["O", 0.1066, 0.8529, 0.5247], ["O", 0.8514, 0.3822, 0.8933], ["Si", 0.7311, 0.0262, 0.4621], ["O", 0.3659, 0.4666, 0.5341], ["O", 0.2657, 0.7149, 0.9349], ["Si", 0.3565, 0.4929, 0.8084], ["Al", 0.1089, 0.531, 0.8476], ["O", 0.6531, 0.5984, 0.7774], ["O", 0.8529, 0.7495, 0.5997], ["O", 0.2437, 0.2602, 0.5501], ["O", 0.0978, 0.6402, 0.9743], ["O", 0.7395, 0.55, 0.5777], ["O", 0.1885, 0.0573, 0.5289], ["O", 0.7974, 0.9653, 0.5993], ["O", 0.9293, 0.2917, 0.9597], ["Si", 0.6751, 0.2196, 0.7998], ["O", 0.6481, 0.6128, 0.4371], ["O", 0.4291, 0.6, 0.7901], ["O", 0.7018, 0.217, 0.8457], ["O", 0.7056, 0.6016, 0.5061], ["O", 0.1196, 0.8855, 0.6403], ["O", 0.3894, 0.1845, 0.739], ["O", 0.0391, 0.5947, 0.4565], ["Si", 0.8763, 0.1332, 0.5235], ["Si", 0.4383, 0.7594, 0.5515], ["Si", 0.8154, 0.0055, 0.7888], ["O", 0.8919, 0.3811, 0.4538], ["O", 0.5393, 0.3974, 0.7301], ["O", 0.6374, 0.7327, 0.909], ["O", 0.1895, 0.0997, 0.6038], ["O", 0.1514, 0.2837, 0.6435], ["Si", 0.7484, 0.4693, 0.8984], ["Si", 0.0367, 0.9134, 0.7601], ["O", 0.4322, 0.9337, 0.4498], ["O", 0.3571, 0.1879, 0.9442], ["Si", 0.4651, 0.4358, 0.5056], ["O", 0.126, 0.6269, 0.5281], ["O", 0.8183, 0.3623, 0.6524], ["O", 0.2998, 0.7453, 0.5511], ["O", 0.7815, 0.143, 0.5567], ["O", 0.1211, 0.9537, 0.7933], ["O", 0.5498, 0.1614, 0.8995], ["O", 0.2469, 0.1161, 0.6806], ["Si", 0.6668, 0.3619, 0.7324], ["O", 0.0158, 0.6006, 0.8156], ["O", 0.1667, 0.1311, 0.7538], ["O", 0.561, 0.7008, 0.8402], ["O", 0.473, 0.7481, 0.5967], ["Si", 0.8428, 0.6121, 0.6009], ["O", 0.4776, 0.5798, 0.8986], ["Si", 0.4411, 0.1158, 0.7787], ["Si", 0.461, 0.3052, 0.6374], ["Al", 0.1888, 0.0837, 0.8012], ["O", 0.8507, 0.7336, 0.9295], ["O", 0.7396, 0.1616, 0.6322], ["Al", 0.5256, 0.9007, 0.49], ["O", 0.1587, 0.1806, 0.9734], ["O", 0.7018, 0.8232, 0.6474], ["O", 0.4587, 0.1667, 0.6354], ["O", 0.753, 0.478, 0.7157], ["O", 0.1061, 0.601, 0.8946], ["O", 0.2472, 0.7395, 0.4774], ["Si", 0.4246, 0.8084, 0.6357], ["Si", 0.8142, 0.9436, 0.87], ["O", 0.7935, 0.8103, 0.8616], ["O", 0.8108, 0.1282, 0.4802], ["O", 0.1325, 0.1717, 0.8357], ["O", 0.4935, 0.5399, 0.4726], ["Si", 0.5005, 0.452, 0.882], ["O", 0.6348, 0.4293, 0.8756], ["O", 0.8692, 0.0012, 0.8324], ["Si", 0.5976, 0.9039, 0.7601], ["O", 0.5964, 0.3373, 0.639], ["O", 0.8032, 0.4069, 0.5241], ["Si", 0.2505, 0.177, 0.7229], ["O", 0.1306, 0.6959, 0.5995], ["O", 0.7554, 0.1257, 0.7798], ["O", 0.9621, 0.5618, 0.5836], ["Si", 0.6801, 0.1466, 0.8854], ["Si", 0.1547, 0.1476, 0.6461], ["O", 0.9086, 0.8939, 0.6605], ["Si", 0.9336, 0.8412, 0.9349], ["Al", 0.397, 0.3483, 0.7315], ["Si", 0.2507, 0.1308, 0.563], ["O", 0.9843, 0.2085, 0.8899], ["O", 0.7091, 0.3351, 0.776], ["O", 0.3813, 0.0872, 0.5686], ["O", 0.1921, 0.2696, 0.9015], ["O", 0.6976, 0.011, 0.8795], ["O", 0.5605, 0.2362, 0.9696], ["O", 0.4305, 0.8016, 0.8957], ["O", 0.4365, 0.3324, 0.4754], ["O", 0.5929, 0.0534, 0.5884], ["Si", 0.8875, 0.267, 0.9155], ["O", 0.6456, 0.9843, 0.4941], ["O", 0.4381, 0.4338, 0.8417], ["Si", 0.1107, 0.5317, 0.4897], ["O", 0.0883, 0.6915, 0.6736], ["O", 0.198, 0.5086, 0.6781], ["O", 0.0247, 0.4471, 0.5125], ["Si", 0.7416, 0.6081, 0.7422], ["O", 0.3925, 0.3518, 0.6759], ["Si", 0.9162, 0.3722, 0.5016], ["Si", 0.2385, 0.2657, 0.9441], ["Si", 0.9983, 0.6479, 0.7733], ["Si", 0.8195, 0.8577, 0.6272], ["Si", 0.5429, 0.6694, 0.7949], ["Si", 0.3526, 0.8234, 0.9341], ["Si", 0.522, 0.7041, 0.8852], ["Al", 0.2899, 0.3901, 0.5683], ["O", 0.6469, 0.6795, 0.996], ["O", 0.3464, 0.4039, 0.7741], ["O", 0.2841, 0.9419, 0.9351], ["O", 0.2381, 0.3135, 0.7182], ["O", 0.3898, 0.363, 0.604], ["O", 0.0871, 0.5907, 0.7423], ["Si", 0.5886, 0.6471, 0.4859], ["O", 0.6986, 0.2607, 0.7022], ["Si", 0.0826, 0.9856, 0.513]]}, "structure_after_r2scan": {"lattice_angstrom": [[11.782, 0.0, 0.0], [0.0, 11.782, 0.0], [0.0, 0.0, 34.468]], "sites_fractional": [["Ga", 0.9709, 0.9694, 0.427], ["In", 0.2788, 0.3164, 0.4466], ["Ga", 0.9711, 0.4877, 0.4223], ["In", 0.2953, 0.805, 0.4304], ["Ga", 0.5072, 0.0164, 0.4142], ["In", 0.7649, 0.2496, 0.426], ["Ga", 0.5229, 0.5205, 0.4182], ["In", 0.722, 0.7572, 0.4247], ["As", 0.117, 0.3683, 0.3896], ["As", 0.37, 0.1496, 0.3892], ["As", 0.1148, 0.8671, 0.3865], ["As", 0.3811, 0.6379, 0.3853], ["As", 0.6154, 0.365, 0.3848], ["As", 0.8982, 0.1253, 0.3839], ["As", 0.6091, 0.8762, 0.3753], ["As", 0.8733, 0.6341, 0.3845], ["Ga", 0.0089, 0.2526, 0.3417], ["In", 0.2475, 0.0049, 0.3447], ["Ga", 0.0017, 0.7457, 0.3418], ["In", 0.2458, 0.4996, 0.3444], ["Ga", 0.4945, 0.2457, 0.3417], ["In", 0.7564, 0.0063, 0.3412], ["Ga", 0.4949, 0.7451, 0.3387], ["In", 0.7476, 0.4995, 0.3422], ["As", 0.1151, 0.125, 0.2991], ["As", 0.385, 0.375, 0.2991], ["As", 0.1151, 0.625, 0.2991], ["As", 0.385, 0.875, 0.2991], ["As", 0.6151, 0.125, 0.2991], ["As", 0.885, 0.375, 0.2991], ["As", 0.6151, 0.625, 0.2991], ["As", 0.885, 0.875, 0.2991], ["Ga", 0.0, 0.0, 0.2564], ["In", 0.25, 0.25, 0.2564], ["Ga", 0.0, 0.5, 0.2564], ["In", 0.25, 0.75, 0.2564], ["Ga", 0.5, 0.0, 0.2564], ["In", 0.75, 0.25, 0.2564], ["Ga", 0.5, 0.5, 0.2564], ["In", 0.75, 0.75, 0.2564], ["As", 0.1151, 0.375, 0.2136], ["As", 0.385, 0.125, 0.2136], ["As", 0.1151, 0.875, 0.2136], ["As", 0.385, 0.625, 0.2136], ["As", 0.6151, 0.375, 0.2136], ["As", 0.885, 0.125, 0.2136], ["As", 0.6151, 0.875, 0.2136], ["As", 0.885, 0.625, 0.2136], ["Ga", 0.0, 0.25, 0.1709], ["In", 0.25, 0.0, 0.1709], ["Ga", 0.0, 0.75, 0.1709], ["In", 0.25, 0.5, 0.1709], ["Ga", 0.5, 0.25, 0.1709], ["In", 0.75, 0.0, 0.1709], ["Ga", 0.5, 0.75, 0.1709], ["In", 0.75, 0.5, 0.1709], ["As", 0.1151, 0.125, 0.1282], ["As", 0.385, 0.375, 0.1282], ["As", 0.1151, 0.625, 0.1282], ["As", 0.385, 0.875, 0.1282], ["As", 0.6151, 0.125, 0.1282], ["As", 0.885, 0.375, 0.1282], ["As", 0.6151, 0.625, 0.1282], ["As", 0.885, 0.875, 0.1282], ["Ga", 0.0105, 0.9918, 0.0847], ["In", 0.2443, 0.2547, 0.0847], ["Ga", 0.997, 0.4997, 0.0867], ["In", 0.254, 0.7492, 0.0834], ["Ga", 0.4993, 0.0038, 0.0869], ["In", 0.7588, 0.2432, 0.085], ["Ga", 0.4978, 0.4999, 0.0865], ["In", 0.7486, 0.7488, 0.0843], ["As", 0.1005, 0.3748, 0.0431], ["As", 0.3768, 0.1184, 0.043], ["As", 0.1382, 0.8883, 0.038], ["As", 0.3762, 0.6087, 0.0406], ["As", 0.6324, 0.3903, 0.047], ["As", 0.8978, 0.1164, 0.0406], ["As", 0.6062, 0.8788, 0.0442], ["As", 0.8856, 0.6188, 0.043], ["Ga", 0.0139, 0.2371, 0.9962], ["In", 0.2617, 0.0265, 0.9833], ["Ga", 0.0171, 0.7427, 0.0085], ["In", 0.2142, 0.51, 0.9972], ["Ga", 0.5112, 0.2538, 0.0184], ["In", 0.784, 0.953, 0.0081], ["Ga", 0.5091, 0.7279, 0.0034], ["In", 0.7332, 0.528, 0.9949], ["Si", 0.0194, 0.9286, 0.6708], ["Si", 0.6979, 0.2594, 0.6566], ["O", 0.21, 0.4585, 0.4724], ["O", 0.8171, 0.92, 0.4446], ["O", 0.4919, 0.9899, 0.7633], ["O", 0.0599, 0.3708, 0.8528], ["Si", 0.1537, 0.74, 0.642], ["O", 0.5928, 0.7669, 0.4729], ["O", 0.6866, 0.6766, 0.7099], ["O", 0.5061, 0.6533, 0.5275], ["O", 0.5217, 0.1833, 0.7957], ["Si", 0.6232, 0.7788, 0.6864], ["Si", 0.1917, 0.7383, 0.521], ["O", 0.8795, 0.9352, 0.9093], ["O", 0.4948, 0.75, 0.6732], ["O", 0.2384, 0.381, 0.9597], ["O", 0.9524, 0.0114, 0.5327], ["O", 0.945, 0.2309, 0.5184], ["Si", 0.6996, 0.4796, 0.5358], ["O", 0.9155, 0.8526, 0.9812], ["O", 0.7588, 0.1797, 0.9183], ["O", 0.0475, 0.7889, 0.9246], ["O", 0.2319, 0.5225, 0.8291], ["O", 0.8989, 0.9705, 0.7597], ["Si", 0.7152, 0.0656, 0.5953], ["O", 0.4558, 0.8661, 0.5344], ["O", 0.0221, 0.0629, 0.659], ["O", 0.7685, 0.5772, 0.8759], ["Si", 0.0806, 0.244, 0.8666], ["O", 0.6995, 0.4756, 0.9421], ["O", 0.1694, 0.4599, 0.5837], ["Si", 0.0745, 0.5556, 0.698], ["O", 0.5206, 0.7713, 0.7677], ["Si", 0.4688, 0.2329, 0.9308], ["O", 0.9787, 0.7668, 0.7699], ["O", 0.0633, 0.985, 0.4681], ["Si", 0.1213, 0.6713, 0.9278], ["O", 0.8068, 0.5678, 0.6466], ["O", 0.6238, 0.8894, 0.7139], ["O", 0.8519, 0.5972, 0.7591], ["Si", 0.4532, 0.0437, 0.6066], ["O", 0.5806, 0.411, 0.5293], ["O", 0.2898, 0.7443, 0.6473], ["Si", 0.0904, 0.5658, 0.5785], ["O", 0.694, 0.9002, 0.7862], ["O", 0.4226, 0.809, 0.971], ["Si", 0.7464, 0.7014, 0.8927], ["O", 0.4224, 0.9266, 0.6293], ["O", 0.4357, 0.3525, 0.9118], ["Si", 0.8319, 0.4638, 0.6755], ["O", 0.0555, 0.9037, 0.715], ["Al", 0.2173, 0.3533, 0.672], ["O", 0.6521, 0.0854, 0.4303], ["O", 0.3212, 0.067, 0.8062], ["O", 0.9581, 0.4789, 0.6904], ["O", 0.098, 0.837, 0.5269], ["O", 0.8376, 0.3741, 0.8938], ["Si", 0.7269, 0.0154, 0.4631], ["O", 0.3578, 0.4487, 0.5334], ["O", 0.2529, 0.7054, 0.9346], ["Si", 0.3413, 0.4797, 0.807], ["Al", 0.0963, 0.5132, 0.8484], ["O", 0.6327, 0.5813, 0.7767], ["O", 0.8413, 0.7333, 0.5987], ["O", 0.235, 0.2439, 0.5501], ["O", 0.0887, 0.6317, 0.9745], ["O", 0.7325, 0.533, 0.5776], ["O", 0.1811, 0.0406, 0.5294], ["O", 0.7851, 0.9492, 0.5996], ["O", 0.9144, 0.2874, 0.9607], ["Si", 0.6568, 0.2054, 0.8005], ["O", 0.642, 0.6023, 0.4372], ["O", 0.4089, 0.5902, 0.7889], ["O", 0.6862, 0.2036, 0.8462], ["O", 0.7014, 0.5847, 0.5058], ["O", 0.1103, 0.8692, 0.6416], ["O", 0.3722, 0.1682, 0.7395], ["O", 0.0271, 0.5835, 0.4589], ["Si", 0.87, 0.1186, 0.5253], ["Si", 0.4325, 0.743, 0.5525], ["Si", 0.7971, 0.9925, 0.7888], ["O", 0.8889, 0.3656, 0.4548], ["O", 0.5222, 0.3775, 0.729], ["O", 0.6185, 0.7194, 0.9083], ["O", 0.1746, 0.0849, 0.604], ["O", 0.1328, 0.2661, 0.6441], ["Si", 0.7326, 0.4597, 0.8975], ["Si", 0.0168, 0.8953, 0.7607], ["O", 0.4292, 0.9232, 0.4508], ["O", 0.3453, 0.1814, 0.9461], ["Si", 0.4594, 0.4213, 0.5055], ["O", 0.1186, 0.6121, 0.5293], ["O", 0.8036, 0.3483, 0.6531], ["O", 0.2944, 0.728, 0.5509], ["O", 0.7728, 0.1287, 0.5578], ["O", 0.1045, 0.9323, 0.7934], ["O", 0.5364, 0.1517, 0.9014], ["O", 0.2302, 0.0985, 0.681], ["Si", 0.6503, 0.3454, 0.7326], ["O", 0.0032, 0.5865, 0.8175], ["O", 0.1501, 0.1122, 0.7542], ["O", 0.5448, 0.6919, 0.8382], ["O", 0.4632, 0.7294, 0.5979], ["Si", 0.8342, 0.5961, 0.6012], ["O", 0.4596, 0.5686, 0.8956], ["Si", 0.4238, 0.0989, 0.7791], ["Si", 0.4472, 0.2868, 0.6383], ["Al", 0.1709, 0.063, 0.8015], ["O", 0.8323, 0.7213, 0.9293], ["O", 0.7299, 0.1461, 0.6333], ["Al", 0.521, 0.8879, 0.4913], ["O", 0.1466, 0.1742, 0.973], ["O", 0.6897, 0.8054, 0.6471], ["O", 0.4447, 0.1482, 0.6374], ["O", 0.735, 0.463, 0.7159], ["O", 0.0964, 0.5802, 0.8958], ["O", 0.2346, 0.7267, 0.4776], ["Si", 0.4159, 0.79, 0.637], ["Si", 0.7973, 0.9327, 0.8705], ["O", 0.7748, 0.8, 0.8616], ["O", 0.8081, 0.1146, 0.4815], ["O", 0.11, 0.15, 0.8355], ["O", 0.4878, 0.5277, 0.473], ["Si", 0.4848, 0.4406, 0.8796], ["O", 0.6195, 0.415, 0.8756], ["O", 0.8497, 0.9905, 0.8326], ["Si", 0.5823, 0.8904, 0.7588], ["O", 0.5823, 0.3187, 0.641], ["O", 0.7976, 0.3899, 0.5244], ["Si", 0.2335, 0.1589, 0.7234], ["O", 0.1244, 0.6801, 0.6007], ["O", 0.7358, 0.1118, 0.7797], ["O", 0.9551, 0.5458, 0.585], ["Si", 0.6662, 0.1369, 0.8866], ["Si", 0.138, 0.1299, 0.6465], ["O", 0.8969, 0.8725, 0.6601], ["Si", 0.9196, 0.8261, 0.9339], ["Al", 0.3796, 0.3313, 0.731], ["Si", 0.2403, 0.1148, 0.564], ["O", 0.9708, 0.1974, 0.8922], ["O", 0.6893, 0.3215, 0.7768], ["O", 0.3695, 0.0694, 0.5705], ["O", 0.1837, 0.2474, 0.8993], ["O", 0.6824, 0.0005, 0.8819], ["O", 0.547, 0.2448, 0.9689], ["O", 0.4138, 0.7912, 0.8935], ["O", 0.4319, 0.3198, 0.4743], ["O", 0.5821, 0.041, 0.5892], ["Si", 0.8734, 0.2596, 0.9164], ["O", 0.6403, 0.9721, 0.4944], ["O", 0.4289, 0.4205, 0.8384], ["Si", 0.1029, 0.5193, 0.4908], ["O", 0.0767, 0.6758, 0.6744], ["O", 0.1799, 0.4904, 0.6798], ["O", 0.0213, 0.4304, 0.5133], ["Si", 0.7268, 0.591, 0.7434], ["O", 0.3732, 0.3342, 0.6755], ["Si", 0.9124, 0.3558, 0.5028], ["Si", 0.2247, 0.2567, 0.9425], ["Si", 0.9808, 0.6317, 0.7751], ["Si", 0.8071, 0.8402, 0.6267], ["Si", 0.5246, 0.6569, 0.7931], ["Si", 0.3413, 0.8125, 0.9332], ["Si", 0.5047, 0.6934, 0.883], ["Al", 0.2826, 0.3734, 0.5683], ["O", 0.6485, 0.6758, 0.9974], ["O", 0.3287, 0.3916, 0.7726], ["O", 0.275, 0.9323, 0.9353], ["O", 0.2195, 0.2948, 0.7187], ["O", 0.3835, 0.3429, 0.6029], ["O", 0.0713, 0.5792, 0.7438], ["Si", 0.5839, 0.6333, 0.4868], ["O", 0.6871, 0.2436, 0.7035], ["Si", 0.0741, 0.9691, 0.5146]]}, "definitions": "The barrier for holes is the channel's valence edge less the insulator's, and that for electrons is the insulator's conduction edge less the channel's. By our own rule, the glass's valence edge passes over one filled level for every 20 anions, which in oxides usually puts it 0.2 to 0.7 eV under the highest, and with nitrogen can put it further. Its conduction edge passes over up to as many empty levels that are spread over fewer than ten atoms.", "run_times": ["r²SCAN and HSE06 on the channel's crystal in our DFT code (8 atoms): 279 s on 16 vCPUs (AMD EPYC).", "melt, quench and vibrations of the glass with PET-MAD, 6 runs (118 atoms): 2,426 to 2,746 s each on 4 vCPUs (AMD EPYC).", "r²SCAN relaxation of the glass in our DFT code, 6 runs (118 atoms): 82 to 181 s each on 16 vCPUs (AMD EPYC, Intel Xeon).", "levels of the glass in our DFT code, once with HSE06 and twice with dielectric-dependent PBE0, 6 runs (118 atoms): 219 to 574 s each on 16 vCPUs (AMD EPYC, Intel Xeon).", "melt and quench of the insulator on the channel with PET-MAD, 10 runs (262 atoms): 736 to 3,142 s each on 16 vCPUs (AMD EPYC, Intel Xeon).", "r²SCAN relaxation of the stack in our DFT code, 10 runs (262 atoms): 263 to 1,569 s each on 16 vCPUs (AMD EPYC, Intel Xeon)."]}